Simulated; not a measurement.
{"formula": "C14H14IN3O3S", "space_group": "P-1", "property": "Bader charges", "method": {"name": "r²SCAN+rVV10, with Bader's analysis of the density", "program": "our DFT code", "known_error": "In our tests on over 100 crystals, our DFT code's and VASP's mean charges of an element differed by 0.01 e in the median, and by about 0.3 e at most, in perchlorates, where our DFT code's match a calculation with all the electrons."}, "notes": ["Sites are numbered by element in the order of the structure's list, and are given only where an element's atoms differ by 0.05 e or more.", "A Bader charge is not an oxidation state: in a salt it's usually smaller, and in an alloy it also counts how the atoms share the space.", "Our own script averages the atoms' charges, and gives any maximum of the density on a bond between two like atoms of a non-metal or metalloid to those atoms.", "The values leave out spin–orbit coupling.", "The remaining notes are on the crystal's structure and ground state.", "In a crystal of molecules, the gap in r²SCAN+rVV10 was typically 35 to 45% narrower than by G₀W₀ in our tests."], "structure": {"cell": {"a": 7.672, "b": 7.934, "c": 12.562, "alpha": 77.8, "beta": 88.14, "gamma": 84.48}, "sites": [["C", "2i", 0.0272, 0.4159, 0.3072], ["C", "2i", 0.0565, 0.2808, 0.3971], ["C", "2i", 0.0963, 0.7244, 0.2145], ["C", "2i", 0.1066, 0.5667, 0.3037], ["C", "2i", 0.1627, 0.2973, 0.4817], ["C", "2i", 0.2119, 0.581, 0.3884], ["C", "2i", 0.2222, 0.4825, 0.0115], ["C", "2i", 0.2322, 0.6381, 0.9404], ["C", "2i", 0.2423, 0.4489, 0.479], ["C", "2i", 0.2495, 0.9543, 0.7871], ["C", "2i", 0.332, 0.6452, 0.8429], ["C", "2i", 0.3956, 0.3354, 0.9002], ["C", "2i", 0.4143, 0.4855, 0.8251], ["C", "2i", 0.4443, 0.795, 0.6695], ["H", "2i", -0.002, 0.1606, 0.4022], ["H", "2i", 0.0544, 0.5946, 0.7594], ["H", "2i", 0.109, 0.9558, 0.7734], ["H", "2i", 0.1456, 0.4749, 0.0859], ["H", "2i", 0.1611, 0.7511, 0.9614], ["H", "2i", 0.185, 0.1896, 0.5505], ["H", "2i", 0.3021, 0.0626, 0.7319], ["H", "2i", 0.2659, 0.971, 0.8701], ["H", "2i", 0.3254, 0.4595, 0.5449], ["H", "2i", 0.3885, 0.7165, 0.6196], ["H", "2i", 0.4424, 0.927, 0.6228], ["H", "2i", 0.456, 0.2121, 0.8871], ["H", "2i", 0.4192, 0.2542, 0.3131], ["H", "2i", 0.4889, 0.4773, 0.7517], ["O", "2i", 0.0087, 0.7438, 0.1327], ["O", "2i", 0.2233, 0.8958, 0.4289], ["O", "2i", 0.4823, 0.769, 0.3448], ["N", "2i", 0.2005, 0.8442, 0.2366], ["N", "2i", 0.3028, 0.333, 0.9931], ["N", "2i", 0.3443, 0.7943, 0.7698], ["S", "2i", 0.2935, 0.7865, 0.3565], ["I", "2i", 0.2559, 0.09, 0.1118]], "relaxed_in": "r²SCAN+rVV10", "starting_structure": "a measured one from the Crystallography Open Database"}, "values": {"mean_charges_e": {"C": 0.24, "H": 0.08, "O": -1.32, "N": -1.36, "S": 3.15, "I": 0.47}, "charges_of_unlike_sites_e": {"C1": -0.02, "C2": 0.0, "C3": 1.5, "C4": -0.03, "C5": -0.01, "C6": -0.24, "C7": 0.5, "C8": -0.01, "C9": 0.01, "C10": 0.33, "C11": 0.52, "C12": 0.51, "C13": -0.01, "C14": 0.34, "H1": 0.1, "H2": 0.08, "H3": 0.04, "H4": 0.1, "H5": 0.11, "H6": 0.07, "H7": 0.08, "H8": 0.05, "H9": 0.1, "H10": 0.03, "H11": 0.07, "H12": 0.1, "H13": 0.04, "H14": 0.08, "O1": -1.22, "O2": -1.37, "O3": -1.38, "N1": -1.46, "N2": -1.35, "N3": -1.28}, "mean_basin_volumes_Å3": {"C": 10.0, "H": 6.3, "O": 18.6, "N": 12.4, "S": 5.8, "I": 40.6}}, "ground_state": {"method": "r²SCAN+rVV10", "program": "our DFT code", "energy_above_hull_meV_per_atom": 273, "magnetic_order": "none"}, "run_times": {"this_property": ["Our DFT code, r²SCAN+rVV10 single point with Bader charges (72 atoms, 60 k-points): 81 s on 16 vCPUs (Intel Xeon)."]}}